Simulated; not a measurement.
{"formula": "Ag2FeF6", "space_group": "P4_2/mnm", "property": "electric field gradients and quadrupole couplings", "method": {"name": "r²SCAN+U (U = 2.5 eV on Fe)", "program": "dft", "known_error": "In our tests on 74 crystals, none a known magnet or with a U, 83 quadrupole couplings lay typically 10% from the measured ones, but small ones can be far off, and in four salts with nearly degenerate d orbitals Fe's Mössbauer splittings were mostly 1.6 to 3 times too large."}, "notes": ["The gradients are for atoms at rest. Vzz is the tensor's principal value of largest size. A site's number counts its element's sites in the structure's order.", "The gradients are those of the magnetic state, whose order, uneven filling of the orbitals or slight distortion can give a site a gradient or an asymmetry that the structure's symmetry forbids. Where it makes a site's atoms differ, the largest is given.", "The remaining notes are on the crystal's structure and ground state.", "r²SCAN+U can choose the wrong magnetic order, or give one to a crystal that really has none."], "caution": "Some of these results are doubtful; see the notes after them.", "values": {"sites": {"Ag": {"Vzz_1e21_V_per_m2": 10.4, "asymmetry": 0.12, "Vzz_axis": "at right angles to c (towards a neighbouring F)"}, "Fe": {"Vzz_1e21_V_per_m2": -3.59, "asymmetry": 0.66}, "F1": {"Vzz_1e21_V_per_m2": 8.61, "asymmetry": 0.77}, "F2": {"Vzz_1e21_V_per_m2": 9.53, "asymmetry": 0.82}}}, "structure": {"cell": {"a": 4.964, "c": 10.324}, "sites": [["Ag", "4e", 0, 0, 0.3366], ["Fe", "2a", 0, 0, 0], ["F", "4f", 0.2706, 0.2706, 0], ["F", "8j", 0.3125, 0.3125, 0.3593]], "relaxed_in": "r²SCAN+U (U = 2.5 eV on Fe)", "starting_structure": "a calculated one from the Open Quantum Materials Database"}, "ground_state": {"method": "r²SCAN+U", "program": "dft", "energy_above_hull_meV_per_atom": 24, "magnetic_order": "ferrimagnetic"}, "notes_on_the_results": {"notes": ["Among the atoms of Ag, Vzz lies along 2 different directions.", "By Löwdin's projections, Ag's d orbitals hold 9.64 electrons, and dxy + dx²−y² − (dxz + dyz)/2 − dz² is +0.30, with z along the axis of Vzz. These counts move charge from anions to cations, so they compare only between sites with like neighbours, and to about 0.03 electron. A positive imbalance makes Vzz more positive, but uneven p orbitals, which aren't counted, often outweigh it.", "At Fe, F1 and F2, a coarser mesh of k-points may change the gradient by up to a quarter, or by 0.04 × 10²¹ V/m² where it is small.", "Where the asymmetry is near 1, Vzz's sign and axis say little.", "The remaining notes are on the crystal's structure and ground state.", "The electrons with a U may settle in several states, and this is the lowest that a search found in this cell.", "The crystal comes out as a metal with its U, which suits insulators: a U favours moments, and an order of charges or orbitals that would open a gap can be missed."]}, "run_times": {"this_property": ["r²SCAN+U single point with electric field gradients, 2 runs (18 atoms, spin-polarised): 32 s (384 k-points) and 51 s (810 k-points) on 16 vCPUs (AMD EPYC).", "r²SCAN+U single point (18 atoms, 384 k-points, spin-polarised): 52 s on 16 vCPUs (AMD EPYC).", "Together these used 36 vCPU-minutes."]}}